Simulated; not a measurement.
{"formula": "Ce5Fe2B6", "space_group": "R-3m", "property": "magnetic ground state among collinear orders", "method": {"name": "r²SCAN", "program": "dft", "known_error": "On compounds of Ce, Yb and the actinides in our tests, it told rightly whether a magnet has a net moment or is an antiferromagnet in 29 of 41, and gave moments to 30 of 43 that have no magnetic order."}, "notes": ["The moments are spins alone, and a site's is that within a sphere whose radius is about 0.4 of its atom's shortest bond.", "A label such as Ce1 counts that element's sites, in the structure's order.", "Moments that are too large can reverse the polarisation's sign, as they do in iron.", "r²SCAN leaves the 4f electron of trivalent Ce at the Fermi level, which can make an insulator a metal. A partly filled 4f shell has several states in r²SCAN, and a calculation can end in one that is up to 0.1 eV per atom above the lowest.", "In our tests r²SCAN made most magnetic metals' net moments too large, a few by over half. A weak moment can be several times too large, and even a large one may not be real.", "The moment on Ce is the spin alone, without the orbital moment, which opposes the spin and is usually larger."], "caution": "Some of these results are doubtful; see the notes after them.", "structure": {"cell": {"a": 5.317, "c": 24.791}, "sites": [["Ce", "3a", 0, 0, 0], ["Ce", "6c", 0, 0, 0.2507], ["Ce", "6c", 0, 0, 0.4165], ["Fe", "6c", 0, 0, 0.1185], ["B", "18g", 0.3321, 0, 0.5]], "relaxed_in": "r²SCAN", "starting_structure": "a calculated one from the Materials Project"}, "values": {"magnetic_order": "ferrimagnetic", "kind_of_order_is_decided_in_this_method": false, "net_moment_μB_per_formula_unit": 0.85, "magnetisation_T": 0.049, "site_moments_μB": {"Ce1": 0.76, "Ce2": [0.69, -0.72], "Ce3": [0.69, -0.73], "Fe": [1.55, -1.55]}, "spin_polarisation_at_fermi_level_percent": -3, "list_of_orders": [{"order": "the ground state's order (spins opposed in all of the Fe–Fe pairs at 3.85 Å, all at 5.89 Å, half of the Ce1–Ce2 pairs at 3.68 Å and half of the Ce1–Fe pairs at 2.94 Å)", "energy_meV_per_magnetic_atom": -17.1}, {"order": "spins opposed in all of the Fe–Fe pairs at 3.85 Å, none at 5.89 Å, none of the Ce1–Ce2 pairs at 3.68 Å and all of the Ce1–Fe pairs at 2.94 Å", "energy_meV_per_magnetic_atom": -11.5}, {"order": "spins opposed in 1/3 of the Fe–Fe pairs at 3.85 Å, none at 5.89 Å, 1/3 of the Ce1–Ce2 pairs at 3.68 Å and all of the Ce1–Fe pairs at 2.94 Å (0.9 μB on Fe)", "energy_meV_per_magnetic_atom": -7.8}, {"order": "Ce opposed to Fe (spins opposed in none of the Fe–Fe pairs at 3.85 Å, none at 5.89 Å, none of the Ce1–Ce2 pairs at 3.68 Å and all of the Ce1–Fe pairs at 2.94 Å) (0.8 to 1.1 μB on Fe)", "energy_meV_per_magnetic_atom": -1.4}, {"order": "Ce opposed to Fe (spins opposed in none of the Fe–Fe pairs at 3.85 Å, none at 5.89 Å, none of the Ce1–Ce2 pairs at 3.68 Å and all of the Ce1–Fe pairs at 2.94 Å) (1.0 μB on Fe)", "energy_meV_per_magnetic_atom": 0}, {"order": "Ce opposed to Fe (spins opposed in none of the Fe–Fe pairs at 3.85 Å, none at 5.89 Å, none of the Ce1–Ce2 pairs at 3.68 Å and all of the Ce1–Fe pairs at 2.94 Å) (1.1 μB on Fe)", "energy_meV_per_magnetic_atom": 3.3}]}, "ground_state": {"method": "r²SCAN", "program": "dft", "energy_above_hull_meV_per_atom": 0}, "notes_on_the_results": {"notes": ["By their coarse meshes of k-points, the list's energies can be several meV off.", "The polarisation is averaged over about 0.1 eV, and is negative since it favours the minority spin.", "The magnetic order is undecided, since most of the net moment is that of Ce spins, alone or in chains or layers, on which the other spins' couplings largely cancel, and no order was obtained that differs only in that these alternate. The values are for the one that ends lowest. Fe spins are opposed in all of the Fe–Fe pairs at 3.89 Å and in none at 5.32 Å. Ce spins are parallel out to 3.07 Å, and opposed in half of the Ce1–Ce2 pairs at 3.69 Å and in half of the Ce1–Ce3 pairs at 3.70 Å.", "This is the lowest state found from 60 collinear starts. The list's distances and energies, per Ce or Fe atom, are from rougher runs with fewer k-points, on the structure relaxed from parallel spins. With the two compared states relaxed and with the full k-points, this state lies 19.2 meV per Ce or Fe atom below the state that parallel spins led to. Some spins of a parallel start turned over by themselves, so there is no relaxed parallel state to compare with. The list leaves out further states, from −5.0 up.", "In its magnetic order, a distortion shifts atoms by up to 0.02 Å, which is averaged out in the structure that is given."]}}